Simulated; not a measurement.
{"formula": "V2OF7", "space_group": "Cm", "property": "a calculation that gave no result", "of": {"calculation": "magnetocrystalline anisotropy", "settings": {"functional": "r2SCAN", "self-consistent": false}}, "method": {"name": "magnetocrystalline anisotropy, for the crystal as relaxed in r²SCAN+U+rVV10 (U = 1 eV on V)", "program": "dft"}, "notes": ["The remaining notes are on the crystal's structure and ground state.", "In our tests on five chlorides and bromides, the gap in r²SCAN with a U was up to 1.5 eV too narrow. We have tested no fluoride, whose gap may be several eV too narrow.", "r²SCAN+U+rVV10 can choose the wrong magnetic order, or give one to a crystal that really has none.", "A U can give moments to a compound with one d electron that really has none, as it does the metal SrVO₃, and VO₂, whose ions really pair."], "caution": "The crystal's structure or ground state is in some doubt; see the notes after the results.", "structure": {"cell": {"a": 9.655, "b": 5.97, "c": 6.713, "beta": 133.16}, "sites": [["V", "2a", 0, 0, 0], ["V", "2a", 0.0295, 0, 0.5396], ["O", "2a", 0.2203, 0, 0.8459], ["F", "2a", 0.1388, 0, 0.3848], ["F", "2a", 0.7896, 0, 0.9306], ["F", "2a", 0.8692, 0, 0.6156], ["F", "4b", 0.0725, 0.269, 0.0251], ["F", "4b", 0.4554, 0.2282, 0.4212]], "relaxed_in": "r²SCAN+U+rVV10 (U = 1 eV on V)", "starting_structure": "a calculated one from the Alexandria database"}, "ground_state": {"method": "r²SCAN+U+rVV10", "program": "dft", "energy_above_hull_meV_per_atom": 66, "magnetic_order": "ferromagnetic", "kind_of_order_is_decided_in_this_method": false}, "notes_on_the_results": {"notes": ["The anisotropy is not settled, since second variation couldn't be solved, and self-consistent runs alone aren't made for an order of so low a symmetry. The finest k-mesh has 64 points, with a smearing of 0.05 eV.", "The remaining notes are on the crystal's structure and ground state.", "Another structure of this formula, one from the Materials Project in space group Pc, lies 47 meV per atom below the crystal.", "The magnetic order is undecided, since the lowest states are too close to rank with confidence.", "The gap depends on the order: in r²SCAN+U+rVV10 and on the same k-points, another state, with opposed spins and no net moment, has a gap that is 0.11 eV wider."]}, "run_times": {"this_calculation": ["r²SCAN single point with force-theorem magnetic anisotropy, stopped by an error (10 atoms, 4×4×4 k-mesh, spin-polarised): 22 s on 16 vCPUs (AMD EPYC).", "r²SCAN single point (10 atoms, 4×4×4 k-mesh, spin-polarised): 21 s on 4 vCPUs (AMD EPYC).", "pymatgen, Ewald sums of magnetic dipoles: 2 s on 4 vCPUs (AMD EPYC).", "Together these used 7.4 vCPU-minutes."]}}